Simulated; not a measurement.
{"formula": "CdSbP", "space_group": "C2", "property": "quasiparticle band gap", "method": {"name": "G₀W₀ from r²SCAN, without phonons or spin–orbit coupling, but for the values that name the coupling", "program": "dft", "known_error": "In our tests on 16 semiconductors with heavy atoms, none an oxide, G₀W₀ from r²SCAN missed the measured band gap by 0.2 eV on average without spin–orbit coupling, and by 0.13 with it."}, "notes": ["For the gap with spin–orbit coupling, each band edge is moved as the coupling moves it in r²SCAN.", "The DFT code gives the quasiparticle levels, and our own scripts extrapolate them in plane waves and k-points and interpolate them onto a denser mesh of k-points.", "Coordinates of k are in the reciprocal axes of the conventional cell."], "values": {"band_gap_eV": 0.68, "gap_type": "indirect", "valence_top_at": "zone-boundary point k = (0, 0, 0.5)", "conduction_bottom_at": "Γ", "least_direct_gap_eV": 1.2, "least_direct_gap_at": "near k = (0.64, 0, −0.37)", "numerical_error_eV": 0.07, "quasiparticle_weight_at_valence_top": 0.77, "quasiparticle_weight_at_conduction_bottom": 0.78, "gap_between_the_same_states_in_r²SCAN_eV": 0.48, "gap_between_the_same_states_with_bare_exchange_eV": 4.6, "band_gap_with_spin_orbit_eV": 0.67, "least_direct_gap_with_spin_orbit_eV": 1.13}, "structure": {"cell": {"a": 4.75, "b": 11.494, "c": 6.212, "beta": 111.72}, "sites": [["Cd", "2a", 0, 0, 0], ["Cd", "2b", 0, 0.3053, 0.5], ["Sb", "4c", 0.0273, 0.6653, 0.7815], ["P", "4c", 0.1934, 0.358, 0.1681]], "relaxed_in": "r²SCAN+rVV10", "starting_structure": "a calculated one from the Alexandria database"}, "ground_state": {"method": "r²SCAN+rVV10", "program": "dft", "energy_above_hull_meV_per_atom": 64, "band_gap_eV": 0.46, "band_gap_with_spin_orbit_eV": 0.46, "magnetic_order": "none"}, "notes_on_the_results": {"notes": ["G₀W₀ starts from r²SCAN without rVV10, whose gap on this structure is 0.48 eV.", "On 96 k-points, with the screening and the empty bands cut off at 100 eV, G₀W₀'s gap is an unconverged 0.69 eV. Extrapolating the mesh, from 45 and 96 points, changes that by −0.03 eV. Extrapolating the basis, by runs with harder PAW files and cutoffs of up to 260 eV on a coarser mesh, and by a remainder that is fitted to higher cutoffs in small cells, changes it by +0.01 eV. The numerical error is about ±0.07 eV, mostly from the basis.", "Spin–orbit coupling changes r²SCAN's gap by under 0.02 eV."]}, "run_times": {"this_property": ["G₀W₀@r²SCAN quasiparticle energies with their ground state, 5 runs (6 atoms): from 7 s (3 k-points, 398 bands, 100 eV screening cutoff) to 44 s (45 k-points, 398 bands, 100 eV screening cutoff) on 4 vCPUs (AMD EPYC), summing to 1.9 min.", "G₀W₀@r²SCAN quasiparticle energies with their ground state (6 atoms, 96 k-points, 398 bands, 100 eV screening cutoff): 49 s on 16 vCPUs (AMD EPYC).", "r²SCAN+rVV10 single point with band energies, 2 runs (6 atoms, 160 k-points): 14 s (bands at 44 k-points) and 16 s (bands at 2 k-points) on 4 vCPUs.", "r²SCAN single point, 2 runs (6 atoms): 9 s (60 k-points) and 45 s (240 k-points) on 4 vCPUs.", "r²SCAN single point with band energies, 5 runs (6 atoms, 160 k-points): from 8 s (bands at 20 k-points) to 34 s (bands at 244 k-points) on 4 vCPUs (Intel Xeon), summing to 85 s.", "r²SCAN+SOC single point with band energies (6 atoms, 108 k-points, with a search for the band edges over many further k-points): 23 s on 16 vCPUs (AMD EPYC).", "Together these used 38 vCPU-minutes."]}}